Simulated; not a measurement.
{"formula": "Na2S", "space_group": "P6_3/mmc", "property": "relaxed structure and formation energy", "method": {"name": "r²SCAN", "program": "dft", "known_error": "On compounds other than oxides and halides in our tests, it missed measured formation enthalpies by 0.06 eV per atom and volumes by 1.6% on average. Its competing phases and elements may have used any of our builds. Put on one zero, their energies agreed within 0.13 meV per atom in nine of ten, but about one magnetic run in fifty ended in another state."}, "notes": ["A learned potential took the relaxation's first steps, and DFT finished it. No distortion of lower symmetry was looked for, except any that an order of spins or orbitals brings, so the crystal may be unstable against one.", "The hull is built from a list of measured and predicted phases of these elements, in the same method. Most of those were relaxed by a learned potential and then loosely by DFT, which in a few left the potential's cell as it was.", "A label such as Na1 counts that element's sites, in the structure's order.", "The formation energy is relative to bcc Na and orthorhombic S₈.", "A real form can lie above another if it is made at high pressure or temperature. DFT can also misrank two forms, as r²SCAN puts rutile above anatase, and hcp Co above bcc.", "The gap in r²SCAN is typically 20 to 30% too narrow, by our tests."], "structure": {"cell": {"a": 4.629, "c": 6.498}, "sites": [["Na", "2a", 0, 0, 0], ["Na", "2c", "1/3", "2/3", 0.25], ["S", "2d", "1/3", "2/3", 0.75]], "relaxed_in": "r²SCAN", "before_relaxation": {"source": "a calculated one from the Materials Project", "space_group": "P6_3/mmc", "cell": {"a": 4.664, "c": 6.636}, "sites": [["Na", "2a", 0, 0, 0], ["Na", "2c", "1/3", "2/3", 0.25], ["S", "2d", "1/3", "2/3", 0.75]]}}, "values": {"formation_energy_eV_per_atom": -1.176, "energy_above_hull_meV_per_atom": 97, "cohesive_energy_eV_per_atom": 2.88, "band_gap_eV": 2.48, "gap_is_direct": true, "least_direct_gap_eV": 2.48, "density_g_per_cm3": 2.15, "volume_Å3_per_atom": 20.1, "magnetic_order": "none", "dimensions_of_bonding": 3, "is_polar": false, "nearest_neighbours_Å": {"Na–S": 2.67, "Na–Na": 3.13}, "neighbours": {"Na1": "8 Na (6 at 3.13 and 2 at 3.25 Å) and 6 S at 3.13 Å [NaS₆ octahedron, angles 85 to 95°]", "Na2": "5 S (3 at 2.67 and 2 at 3.25 Å) and 6 Na at 3.13 Å [NaS₅ trigonal bipyramid]", "S": "11 Na (3 at 2.67, 6 at 3.13 and 2 at 3.25 Å)"}, "lowest_mixture_of_other_formulas": [{"formula": "Na2S2", "space_group": "P6_3/mmc", "share_of_atoms": 0.667, "formation_energy_eV_per_atom": -1.007, "structure_is_from": "the Materials Project"}, {"formula": "Na", "share_of_atoms": 0.333}], "energy_above_that_mixture_meV_per_atom": -505}, "measured": ["Measured on Na2S (Fm-3m): cohesive energy 2.94 eV per atom (heats of formation).", "Measured on Na2S (Fm-3m): cohesive energy 204.7 kcal/mol, or 2.959 eV per atom (experimental atomization energy per formula unit).", "Measured on Na2S (Fm-3m): cohesive energy 204.7 kcal/mol (experimental atomization energy per formula unit).", "Measured on Na2S (cubic, Fm-3m): density 1.856 g/cm³ (287 K).", "Measured on Na2S (fluorite, Fm-3m): density 1.85 g/cm³ (X-ray).", "Measured on Na2S (Fm-3m): formation enthalpy -365 kJ/mol (298 K, thermochemical tables).", "Measured on Na2S (cubic, Fm-3m): formation enthalpy -372 kJ/mol (298 K).", "Measured on Na2S (Fm-3m): volume 23.39 Å³/atom (diffraction)."], "notes_on_the_results": {"notes": ["Through its 6 S, Na1 shares faces with 8 Na, edges with 6 Na, and corners with 24 Na (Na–S–Na 121 to 149°). Through its 5 S, Na2 shares faces with 6 Na, edges with 6 Na, and corners with 20 Na (Na–S–Na 120 to 180°).", "The crystal lies 97 meV per atom above another structure of this formula, a measured one (COD 4344366) in space group Fm-3m. That structure has a formation energy of −1.274 eV per atom and 23.0 Å³ per atom, and is listed with 3 atoms in its primitive cell. On its own mesh of k-points, that structure's gap is 3.1 eV in r²SCAN.", "The relaxed crystal is itself among the listed phases, one from the Materials Project, and the Materials Project or the COD lists a sample in its space group.", "No moments survive from a start with parallel spins.", "The band gap is direct, at Γ."]}, "run_times": {"relaxation_and_ground_state": ["r²SCAN single point, 2 runs (6 atoms): 4 s (384 k-points) and 19 s (100 k-points, spin-polarised) on 4 vCPUs (Intel Xeon).", "r²SCAN relaxation (6 atoms, 100 k-points, 5 steps): 9 s on 4 vCPUs (Intel Xeon Platinum 8375C).", "r²SCAN single point with band energies, 2 runs (6 atoms, 100 k-points): 2 s (bands at 3 k-points) and 4 s (bands at 68 k-points) on 4 vCPUs (Intel Xeon 6975P-C).", "Together these used 2.5 vCPU-minutes."]}}